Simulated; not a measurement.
{"formula": "Tl2MgBrCl3", "space_group": "Immm", "property": "effective masses", "method": {"name": "r²SCAN+rVV10 without spin–orbit coupling or phonons, as the bare bands' conductivity masses, averaged over each edge's carriers at 300 K", "program": "The DFT code and BoltzTraP2 26.3.1", "known_error": "Without spin–orbit coupling, masses in compounds of Tl, Pb, Bi, Po or At can be far off, and in our tests on two lead chalcogenides were about four times the measured ones or more."}, "notes": ["A carrier's mass is the harmonic mean over directions.", "The distance to the next band is the least at one k-point, among the states within 0.1 eV of the edge.", "Spin–orbit coupling on its heavy atoms can change the masses markedly.", "Coordinates of k are in the reciprocal axes of the conventional cell.", "The remaining notes are on the crystal's structure and ground state.", "Without spin–orbit coupling, the gap in r²SCAN+rVV10 of a halide of Tl or Pb is typically about 10% too narrow.", "With spin–orbit coupling a gap in r²SCAN+rVV10 is usually too narrow, so it needn't be nearer the real one than the gap without."], "values": {"electron_mass_mₑ": 0.61, "electron_masses_by_direction_mₑ": {"along a": 0.34, "along b": 0.53, "along c": 45}, "electron_density_of_states_mass_mₑ": 1.7, "effective_density_of_conduction_states_at_300_K_per_cm3": 5.4e+19, "conduction_bottom_at": "zone-boundary point k = (0.5, 0, 0.5)", "distance_to_the_next_conduction_band_eV": 0.68, "hole_mass_mₑ": 0.71, "hole_masses_by_direction_mₑ": {"along c": 0.35, "along a": 1.2, "along b": 1.8}, "hole_density_of_states_mass_mₑ": 0.9, "effective_density_of_valence_states_at_300_K_per_cm3": 2.1e+19, "valence_top_at": "zone-boundary point k = (0, 0, 1)", "distance_to_the_next_valence_band_eV": 0.97}, "structure": {"cell": {"a": 4.898, "b": 5.207, "c": 15.758}, "sites": [["Tl", "4i", 0, 0, 0.3545], ["Mg", "2a", 0, 0, 0], ["Br", "2d", 0.5, 0, 0.5], ["Cl", "2b", 0, 0.5, 0.5], ["Cl", "4i", 0, 0, 0.1581]], "relaxed_in": "r²SCAN+rVV10", "starting_structure": "a calculated one from the Alexandria database"}, "ground_state": {"method": "r²SCAN+rVV10", "program": "dft", "energy_above_hull_meV_per_atom": 73, "magnetic_order": "none"}, "run_times": {"this_property": ["r²SCAN+rVV10 single point with band energies (7 atoms, 64 k-points, bands at 59 k-points): 16 s on 4 vCPUs (Intel Xeon).", "r²SCAN+rVV10 single point with band energies, 5 runs (7 atoms, 64 k-points): from 5 s (bands at 320 k-points) to 19 s (bands at 235 k-points) on 16 vCPUs, summing to 60 s.", "BoltzTraP2, band interpolation and Boltzmann transport (7 atoms, 2 bands, 756 irreducible k-points): 27 s on 4 vCPUs (AMD EPYC).", "Together these used 19 vCPU-minutes."]}}